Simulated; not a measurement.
{"formula": "Ba2Cu3O4Cl2", "space_group": "I4/mmm", "property": "surface energy and work function", "of": {"face": "(0 0 1)", "termination": "half a plane of Cl, with Ba at 1.59 Å beneath it as cut"}, "method": {"name": "r²SCAN on a slab", "program": "dft", "known_error": "In our r²SCAN tests on four faces of Fe and Ni, work functions were 0.25 to 1.0 eV too low, and Fe's mean surface energy matched measurement; other magnets' are untested."}, "notes": ["The slab was started in the crystal's magnetic order, and no other was tried at the face.", "The surface stress is rough: in our test on one face of a metal, it went from 0.8 to 1.9 N/m with the mesh and the thickness.", "The moments are sizes, for each element's outermost atoms, however deep those lie. Each is within a sphere whose radius is about 0.4 of its atom's shortest bond, so a change in that bond at the face changes the value by that alone.", "The cut leaves half of one plane on each side, and a face that ends in a whole plane can have very different values.", "The cut breaks 13.2 Ba–Cl (3.17 Å) bonds per nm², for the two new faces together.", "The slab is bare and stoichiometric. A learned potential (PET-OMat) chose its cut and starting positions, from which r²SCAN relaxed it. A reconstruction may have been missed, and no other thickness was tried.", "The remaining notes are on the crystal's structure and ground state.", "Without a U, r²SCAN can turn an insulating oxide or halide with moments into a metal.", "r²SCAN can give a metal moments that are too large, or that the real one lacks, and can choose the wrong order."], "caution": "The crystal's structure or ground state is in some doubt; see the notes after the results.", "values": {"surface_energy_J_per_m2": 0.43, "work_function_eV": 5.01, "tensile_surface_stress_averaged_over_directions_N_per_m": 0.1, "outer_atoms_move_out_from_slab_middle_A": {"Cl": -0.36}, "moment_within_spheres_of_topmost_atoms_μB": {"Cu": 0.54}, "their_moment_within_spheres_in_the_crystal_μB": {"Cu": 0.54}}, "structure": {"cell": {"a": 5.495, "c": 14.151}, "sites": [["Ba", "4e", 0, 0, 0.3623], ["Cu", "2a", 0, 0, 0], ["Cu", "4c", 0, 0.5, 0], ["O", "8h", 0.2475, 0.2475, 0], ["Cl", "4d", 0, 0.5, 0.25]], "relaxed_in": "r²SCAN", "starting_structure": "a measured one from the Crystallography Open Database", "slab": {"atoms": 22, "thickness_A": 14.2, "surface_cell": {"a": 5.5, "b": 5.5, "gamma": 90.0}}}, "ground_state": {"method": "r²SCAN", "program": "dft", "energy_above_hull_meV_per_atom": 2, "magnetic_order": "ferrimagnetic", "kind_of_order_is_decided_in_this_method": false}, "notes_on_the_results": {"notes": ["The remaining notes are on the crystal's structure and ground state.", "The magnetic order is undecided, since the lowest states are too close to rank with confidence."]}, "run_times": {"this_property": ["The learned potential PET-OMat, first guess at the structure, which DFT may not use (11 atoms): 7 s on 4 vCPUs (AMD EPYC).", "The learned potential PET-OMat, screening and relaxations of candidate slabs, 3 runs (at most 96 atoms): from 1.8 min (1 face) to 4.5 min (12 faces) on 16 vCPUs (AMD EPYC), summing to 8.3 min.", "r²SCAN relaxation in a fixed cell, 5 runs (spin-polarised, cell with vacuum): from 22 s (22 atoms, 49 k-points, 5 steps) to 8.7 min (66 atoms, 20 k-points, 6 steps) on 16 vCPUs, summing to 24 min.", "r²SCAN single point, 10 runs (spin-polarised): from 60 s (11 atoms, 10×10×10 k-mesh) to 7.7 min (66 atoms, 25 k-points, cell with vacuum) on 16 vCPUs, summing to 32 min.", "r²SCAN single point with band energies, 2 runs (66 atoms, spin-polarised, cell with vacuum): 3.2 min (25 k-points, bands at 14 k-points) and 12 min (35 k-points, bands at 17 k-points) on 16 vCPUs.", "Together these used 21 vCPU-hours.", "These runs were for 5 cuts of its faces together."]}}